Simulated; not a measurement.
{"formula": "FrZnVF6", "space_group": "Imma", "property": "refractive index and optical absorption", "method": {"name": "r²SCAN+U by independent particles, moved to HSE06's gap, without excitons, local fields, phonons or spin–orbit coupling", "program": "dft", "known_error": "We have no test on magnets, and in our tests on 54 other crystals with direct gaps over 1.2 eV, it missed the refractive index measured below the gap by 3% on average."}, "notes": ["In a magnet one shift for all transitions is crude, and those within an ion's own shell, which colour many such crystals, are missing.", "The onsets share the error of HSE06's gap. In our tests on 44 magnetic insulators of 3d metals, HSE06 missed the measured gap, mostly an edge of absorption, by 0.7 eV on average, and was usually too wide.", "The remaining notes are on the crystal's structure and ground state.", "Nearly all the compounds of Fr from which the hull is built are copies of like elements' compounds, so a missing competing phase is likelier than usual.", "In our tests on five chlorides and bromides, the gap in r²SCAN with a U was up to 1.5 eV too narrow. We have tested no fluoride, whose gap may be several eV too narrow.", "r²SCAN+U can choose the wrong magnetic order, or give one to a crystal that really has none."], "caution": "Some of these results are doubtful; see the notes after them.", "structure": {"cell": {"a": 7.318, "b": 7.501, "c": 10.461}, "sites": [["Fr", "4e", 0, 0.25, 0.6217], ["Zn", "4c", 0.25, 0.25, 0.25], ["V", "4a", 0, 0, 0], ["F", "4e", 0, 0.25, 0.3202], ["F", "4e", 0, 0.25, 0.9352], ["F", "16j", 0.1869, 0.0518, 0.1226]], "relaxed_in": "r²SCAN+U (U = 1 eV on V)", "starting_structure": "a guess, made by putting other elements into another crystal's structure, with its cell estimated from like compounds, by learned potentials and a fit to DFT's volumes"}, "values": {"refractive_index_at_long_wavelengths": 1.53, "electronic_permittivity": 2.35, "refractive_index_at_589_nm": 1.54, "refractive_index_at_589_nm_by_polarisation": {"along a": 1.55, "along b": 1.53, "along c": 1.55}, "birefringence_at_long_wavelengths": 0.027, "birefringence_at_589_nm": 0.029, "abbe_number": 73, "onset_of_direct_absorption_at_1_per_μm_eV": 6.1, "onset_above_band_gap_eV": 2.4, "onset_of_direct_absorption_at_10_per_μm_eV": 7.44, "direct_absorption_at_589_nm_per_μm": 0, "efficiency_of_an_ideal_solar_cell_0.5_μm_thick_by_direct_absorption_percent": 0.0}, "ground_state": {"method": "r²SCAN+U", "program": "dft", "energy_above_hull_meV_per_atom": 0, "magnetic_order": "antiferromagnetic"}, "notes_on_the_results": {"notes": ["Every transition is moved up by 1.80 eV, which makes the least direct gap 3.73 eV, as in HSE06. The band gap in HSE06 is 3.71 eV, and without phonons nothing is absorbed between the two.", "The transition across r²SCAN+U's least direct gap, at Γ, is forbidden or nearly so: its Kane energy 2|p|²/m is under 0.01 eV. No transition at that point up to 3.0 eV higher has a mean Kane energy of 1 eV.", "Direct absorption that is under 1 per μm, but can still matter in a thick piece, begins at the least direct gap of 3.73 eV.", "Some polarisation reaches 1 per μm at 5.02 eV, but from 5.08 to 6.06 eV none does, and only at 6.43 eV do they all. By axis, it is first reached at 6.43 eV along a, 5.02 eV along b and 6.06 eV along c. In between, the strongest absorption falls back to 0.00 per μm, at 5.23 eV.", "Up to 11 eV, the mean ε₂, smoothed by 0.1 eV, has peaks of 0.26 at 6.4 eV and 0.81 at 7.6 eV.", "A weaker band lies below the main absorption, and the onset at 1 per μm may be either's."]}, "run_times": {"this_property": ["HSE06 single point with band energies (18 atoms, 3×3×3 k-mesh, bands at 5 k-points, spin-polarised): 63 s on 32 vCPUs (Intel Xeon).", "r²SCAN+U single point with independent-particle optics, 2 runs (18 atoms, 5×5×5 k-mesh, spin-polarised): 63 s (1 k-point for the optics, 37 empty bands) and 13 min (70 empty bands, k·p interpolation between the k-points) on 16 vCPUs (Intel Xeon).", "Together these used 4.3 vCPU-hours."]}}